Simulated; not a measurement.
{"formula": "Ba6SnNb4O18", "space_group": "R-3m", "property": "point defect", "of": {"defect": "Sb on Sn's site"}, "method": {"name": "HSE06 supercell at one k-point, with the atoms held where r²SCAN left them after a search in PBEsol, and corrected for its size", "program": "VASP 6.6.1, with our DFT code for the band gap and the permittivities, and pydefect 0.10.1 for the correction"}, "notes": ["Charges from +1 to −1 were calculated, in a supercell of 87 atoms whose images lie 10.1 Å apart. There, at one mean-value k-point, away from Γ, VASP relaxed ten defect structures with PBEsol, and then, with r²SCAN, the best at each charge that the defect held. A relaxation stops, often at its first step in the second functional, once it is predicted to gain under 4 meV more in the first or 8 meV in the second, and that gain is counted. One that runs out of steps may have up to 50 meV left. The size correction (after Kumagai and Oba) uses a static permittivity of 20 to 37 by axis.", "Only the nearest neighbours are listed, so longer bonds may be left out.", "In such a compound of Nb, HSE06's gap may be too wide as well as too narrow, and the levels' depths err with it.", "The remaining notes are on the crystal's structure and ground state.", "In a wide-gap oxide of Ti, V, Nb, Ta, Mo or W, the gap in r²SCAN is typically 0 to 15% below the measured edge of absorption, by our tests."], "caution": "Some of these results are doubtful; see the notes after them.", "structure": {"cell": {"a": 5.816, "c": 42.607}, "sites": [["Ba", "6c", 0, 0, 0.086], ["Ba", "6c", 0, 0, 0.1864], ["Ba", "6c", 0, 0, 0.3614], ["Sn", "3a", 0, 0, 0], ["Nb", "6c", 0, 0, 0.2762], ["Nb", "6c", 0, 0, 0.4492], ["O", "18h", 0.1635, 0.8365, 0.6944], ["O", "18h", 0.1636, 0.8364, 0.2521], ["O", "18h", 0.1634, 0.8366, 0.5313]], "relaxed_in": "r²SCAN", "starting_structure": "a calculated one from the Materials Cloud three-dimensional crystals database, as copied in the data set Massive Atomic Diversity"}, "values": {"host_band_gap_eV": 4.76, "stable_charges": null, "transition_levels": [{"charges": "+1/-1", "above_valence_band_eV": null, "below_conduction_band_eV": null}]}, "ground_state": {"method": "r²SCAN", "program": "our DFT code", "energy_above_hull_meV_per_atom": 0, "magnetic_order": "none"}, "notes_on_the_results": {"notes": ["VASP then ran HSE06 on four of the defect's structures and on the perfect cell, with the atoms held. Those are the states that were stable in r²SCAN or might become so, and the hybrid hasn't tested any other charge. The valence-band top is the perfect cell's highest level, moved by r²SCAN's step from its k-point to the true top, and the gap of 4.8 eV is HSE06's by our DFT code. These values leave out spin–orbit coupling, which narrows the ground state's gap by 0.02 eV.", "The study in r²SCAN has these doubts. At a charge of −1, but for the move of the conduction-band bottom to HSE06's, electrons are bound hardly more deeply than in the perfect crystal, if at all, and may lie on the host. So that charge isn't counted. The charge 0 misses being stable by 0.36 eV. But its electron is taken to move with the conduction-band bottom from r²SCAN to HSE06, which adds 0.31 eV, while those at −1 aren't, in much the same structure. So it may be stable, and its energy and levels aren't settled. Whether a charge more negative than 0 is stable isn't known, since that turns on an energy that this method can't give. The hybrid ran only on its structures, so a level beside a charge of −1 isn't settled here either.", "As the Fermi level rises through the gap, the defect's charge seems to go from +1 to −1. (+1/−1) isn't settled, and came out 3.79 eV above the valence-band top and 0.98 eV below the conduction-band bottom. It takes more than one electron at once (negative U), and there the charge 0 lies 0.53 eV higher.", "Counting from the valence-band top, the study from r²SCAN's energies, in the same gap, has (+1/−1) at 3.81 eV. Not all of that study's levels are settled.", "At a charge of +1, it has 6 O at 2.00 Å, where Sn had 6 O at 2.08 Å. At a charge of −1, it has 6 O at 2.13 to 2.27 Å, where Sn had 6 O at 2.08 Å."], "on_the_method": {"known_error": "Twenty donors' levels were 0.13 eV from measured ones on average, but the eight deeper than 0.1 eV were 0.3 off and the worst 1.2."}}, "run_times": {"this_property": ["Our DFT code, r²SCAN single point (29 atoms, 32 k-points): 14 s on 4 vCPUs (AMD EPYC).", "Our DFT code, HSE06 single point with band energies (29 atoms, 16 k-points, bands at 5 k-points): 3.0 min on 16 vCPUs (AMD EPYC).", "Our DFT code, r²SCAN single point with band energies (29 atoms, 50 k-points, bands at 4 k-points): 18 s on 4 vCPUs (AMD EPYC).", "Our DFT code, r²SCAN DFPT Γ-point phonons, permittivity and Born charges with their ground state (29 atoms, 32 k-points, further k-points of its own for the field's response): 1.8 min on 16 vCPUs (AMD EPYC).", "pydefect, finite-size charge corrections, 15 runs: 2 to 4 s each on 4 vCPUs (AMD EPYC), summing to 41 s.", "Its runs, timed or not, include those on the perfect crystal, and the semilocal search for the defect's structures."]}}